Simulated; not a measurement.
{"film": "amorphous In–Ga–Zn oxide (In:Ga:Zn = 2:1:1)", "defect": "one H in an oxygen vacancy", "method": "Plane-wave PAW DFT in VASP 6.6.1, with the potentials In_d, Ga_d_GW, Zn, O and H, at 450 eV, in a periodic amorphous cell of about 72 metal atoms, made self-consistent at the one k-point (¼, ¼, ¼). Each run begins with a rough one in PBEsol, which in a charged cell gives a BRMIX warning, as it starts from neutral atoms. Every run is a single point at a structure that r²SCAN relaxed in our DFT code, in a cell that a learned potential had quenched. A defect's structure is a minimum from a search about one site. It needn't be the lowest there, nor its charge the stable one. The cell has one defect for about 100 O, and a uniform background cancels any charge. Its O are matched to the perfect film's by the least movement, which also names any vacant site, and a distance from the defect is from the nearest of that site and its H. r²SCAN and LAK are meta-GGAs, and HSE06 is a screened hybrid. A shift is a core electron's binding energy, as XPS sees it, less its element's mean in the perfect cell. An initial-state shift has no hole, and is that of the depth of r²SCAN's 1s level, for the metals too. A shift with the hole comes from the cost in total energy of taking an electron from one atom's O 1s, In 3d, Ga 2p or Zn 2p shell and out of the cell, while the valence electrons relax, without spin, and the atoms and the other core electrons are held. That cost less the 1s level's depth is set against its mean over eight O, or two atoms of that metal, drawn at random from the perfect cell, and the difference is added to the initial-state shift. A defect's cell is aligned with the perfect one on the levels of the half of the atoms that lie furthest from the defect. The atoms described are any hydroxyl's O, the nearest metal to any H on metal and, where electrons are trapped, the nearby metal or pair of metals whose spheres gain most s electrons in r²SCAN. Beside an H, those must also match the metals that hold the electrons in our DFT code. If that leaves no O or no metal, the most changed one is added, which is that within 4 Å whose 1s level the defect moves most, up or down. In, Ga and Zn count as bonded to O within 2.65, 2.35 and 2.5 Å, and to H within 2.45, 2.2 and 2.25, and H to O within 1.3.", "film's_making": "The film is modelled by 8 cubic, periodic and stoichiometric cells of 171 atoms, with no surface and no hydrogen of their own. A learned potential cooled each from a melt, at 10 K/ps from 1,900 to 700 K, at no pressure. r²SCAN relaxed the cells to zero pressure, though a cube keeps a shear stress of about 1 GPa, and aged them: it put a vacancy (neutral, and +2) or a proton at each O, or a hydride beside each metal atom, relaxed, undid that and relaxed again, and kept any form that was over 0.04 eV lower with no O–O or metal–metal bond. A wider search can still find lower ones. A sputtered or ALD film isn't made so, and its structure may differ.", "known_errors": "An initial-state shift can have the wrong sign beside a defect: in our first 450 or so defects, r²SCAN's hole added 0.4 to 1.0 eV at a hydroxyl, and took 0.3 to 1.0 eV from a metal with trapped electrons, 0.2 ± 0.1 from a hydride's metal and 0.1 ± 0.2 from an O beside a vacancy. Beside a charged defect that was alone, with no free carriers, the shifts would be roughly 0.2 eV higher for each positive charge and lower for each negative one, which can be 100% of them, and that isn't added. The few drawn atoms leave the zero of the shifts with a hole unsure by about 0.04 eV, or 8% of a shift of 0.5 eV. In five defects' cells, a cutoff of 600 eV or four k-points moved r²SCAN's shifts by at most 0.01 eV, or 2% of their mean size. Between gases, such shifts were within about 5% of those of PySCF with all electrons, though each metal had only two or three gases. No larger cell was tried, and no second code has repeated a film.", "lab_check": "Against hydroxyls' measured O 1s shifts in eight crystalline hydroxides and oxyhydroxides, r²SCAN's were 14% (0.16 eV) off on average, mostly too small, which passes our bar of 25%. LAK's and HSE06's were 12% off. In amorphous InGaZnO₄, ZnGa₂O₄ and ZnAl₂O₄, seven separations of O 1s from a metal's line, less the same in that metal's own oxide, were 92% (0.23 eV) off in r²SCAN, which misses that bar, though the sources themselves scatter by 0.1 to 0.3 eV. The shifts of metal–metal bonds in GaSe and InSe had the right sign and were 33% too small, but are too few for a test. No shift at a vacancy or a hydride was checked.", "series": "XPS shifts: single H atoms in oxygen vacancies in amorphous In–Ga–Zn oxide (In:Ga:Zn = 2:1:1)", "cell": {"name": "cell 3, site 146, from a later search", "atoms_with_no_defect": "In36 Ga18 Zn18 O99", "side_Å": 13.0, "film's_density_g/cm³": 6.1}, "charge": "−1", "hydrogen_is": "H on metal", "metals_about_the_vacant_site_in_the_perfect_film": "InGaZn", "atoms_within_4_Å_of_the_defect_or_described_below,_by_their_numbers_in_this_cell,_xyz_in_Å": "the vacant site: -0.21 0.85 1.03; H 170: 0.00 0.00 0.00; Zn 64: 1.30 0.86 1.25; Ga 44: -0.98 -1.07 -0.67; Ga 46: -0.62 0.30 2.70; In 4: -0.68 2.79 0.76; O 83: 0.24 -0.68 -2.27; O 90: 2.43 -0.48 0.33; O 102: -1.65 -1.61 1.06; O 161: -2.61 2.22 1.04; O 136: -0.66 2.37 -1.40; O 76: -2.52 -0.21 -1.43; In 9: 2.31 -0.26 -1.84; O 128: 0.67 -1.22 2.98; Zn 70: 1.84 -1.95 1.45; O 112: -0.22 3.42 2.82; O 78: -0.77 -2.88 -1.36; O 159: -2.28 -0.30 3.36; O 147: 1.19 3.80 0.33; O 135: 2.95 1.84 1.66; O 141: -0.07 1.06 4.40; O 84: 2.43 1.92 -1.37; Zn 66: -1.81 1.33 -2.59; Ga 42: 0.99 2.76 -2.12; Zn 62: -3.53 1.26 -0.40; Zn 56: -0.65 -2.77 2.27; Ga 50: 0.61 -2.68 -2.64; O 120: 0.80 -3.59 1.02; O 130: 2.31 -2.43 -1.90", "about_this_form": ["This form is a minimum in r²SCAN, but not in HSE06. Relaxing it in HSE06 in our DFT code led to another structure, with a move of 0.6 Å. All values here, HSE06's included, are at r²SCAN's structure.", "A wider search in r²SCAN has since found a lower form at this site and charge.", "In r²SCAN this form's highest filled level lies over the conduction edge or within 0.3 eV of it, so in a larger cell the band may take its electrons.", "Its H is bonded as at charge +1, and metals nearby trap the two further electrons. Except in Ga-rich films with no In, such forms nearly always lie over their site's form at +1 in HSE06, even with the Fermi level at the conduction edge."], "atoms": [{"line": "O 1s of atom 102", "is": "the most changed O within 4 Å", "neighbours_(and_how_many_O_each_metal_has)": "Ga at 1.93 Å (4 O), Zn at 1.95 Å (4 O), In at 2.14 Å (6 O)", "from_the_defect_Å": 2.53, "in_the_perfect_film": "Ga at 1.87 Å (4 O), Zn at 2.04 Å (5 O), Ga at 2.21 Å (5 O), In at 2.31 Å (6 O)", "moved_from_there_Å": 0.2, "initial-state_shift_in_r²SCAN_eV": -0.57, "of_which_the_change_from_the_perfect_film_eV": -0.75, "shift_with_the_hole_eV": {"r²SCAN": -0.62, "LAK": -0.66, "HSE06": -0.69}}, {"line": "Ga 2p of atom 44", "is": "the nearest metal to an H on metal", "neighbours": "O at 1.91, 1.93, 1.95 and 2.05 Å; H at 1.59 Å; nearest metal Ga at 3.00 Å", "from_the_defect_Å": 1.59, "in_the_perfect_film": "O at 1.87, 1.88, 1.88 and 1.93 Å; nearest metal Ga at 3.01 Å", "moved_from_there_Å": 0.11, "initial-state_shift_in_r²SCAN_eV": -0.35, "of_which_the_change_from_the_perfect_film_eV": -0.77, "shift_with_the_hole_eV": {"r²SCAN": -0.65, "LAK": -0.66, "HSE06": -0.7}}, {"line": "Ga 2p of atom 46", "is": "a metal with a share of the trapped electrons", "neighbours": "O at 1.89, 1.94 and 2.01 Å; nearest metal Zn at 2.47 Å", "from_the_defect_Å": 1.8, "in_the_perfect_film": "O at 1.84, 1.87, 1.92, 1.99 and 2.21 Å; nearest metal Zn at 2.94 Å", "moved_from_there_Å": 0.38, "s_electrons_gained_in_r²SCAN": 0.13, "initial-state_shift_in_r²SCAN_eV": 0.34, "of_which_the_change_from_the_perfect_film_eV": 0.17, "shift_with_the_hole_eV": {"r²SCAN": -0.4, "LAK": -0.4, "HSE06": -0.42}}, {"line": "Zn 2p of atom 64", "is": "a metal with a share of the trapped electrons", "neighbours": "O at 1.96 and 1.98 Å; H at 2.00 Å; nearest metal Ga at 2.47 Å", "from_the_defect_Å": 1.53, "in_the_perfect_film": "O at 1.86, 1.91, 1.98 and 2.11 Å; nearest metal Zn at 2.72 Å", "moved_from_there_Å": 0.64, "s_electrons_gained_in_r²SCAN": 0.07, "initial-state_shift_in_r²SCAN_eV": 1.15, "of_which_the_change_from_the_perfect_film_eV": 1.09, "shift_with_the_hole_eV": {"r²SCAN": 0.34, "LAK": 0.31, "HSE06": 0.32}}], "other_atoms_within_4_Å": {"columns": "the atom (and its neighbours), its distance from the defect in Å, its initial-state shift in r²SCAN, and the change in that from the perfect film, in eV", "rows": ["In 4 (5 O, was 6 O) 2.02 -0.10 0.58", "O 83 (In2Ga2) 2.38 -0.63 -0.52", "O 90 (InZn3) 2.50 -0.07 -0.10", "O 161 (InGaZn) 2.76 -0.25 0.28", "O 136 (InGaZn) 2.83 -0.16 0.06", "O 76 (GaZn3) 2.90 0.31 -0.18", "In 9 (6 O) 2.96 -0.70 -0.10", "O 128 (InGaZn2) 2.97 0.28 -0.02", "Zn 70 (4 O) 3.05 0.04 -0.03", "O 112 (In4) 3.13 -0.50 -0.10", "O 78 (Ga3) 3.27 0.13 -0.26", "O 159 (In2GaZn) 3.32 0.10 -0.10", "O 147 (In4) 3.34 0.08 0.07", "O 135 (InGaZn2) 3.37 -0.34 0.00", "O 141 (In3Ga) 3.38 0.23 0.00", "O 84 (In3Ga, was In2GaZn) 3.39 0.04 -0.24", "Zn 66 (4 O) 3.43 0.13 0.03", "Ga 42 (4 O) 3.62 0.15 -0.07", "Zn 62 (4 O) 3.64 -0.18 -0.02", "Zn 56 (4 O, was 5 O) 3.64 -0.07 -0.09", "Ga 50 (5 O) 3.81 -0.28 -0.28", "O 120 (InGaZn2) 3.82 -0.17 -0.08", "O 130 (In2Ga) 3.85 -0.31 -0.32"]}, "initial-state_shifts_in_r²SCAN_of_the_cell's_98_O": {"mean_change_from_the_perfect_film_of_the_16_within_4_Å_eV": -0.14, "greatest_eV": {"here": 0.98, "at_the_same_sites_in_the_perfect_film": 0.96}, "number_over_+0.8_eV": {"here": 1, "at_the_same_sites_in_the_perfect_film": 1}}, "rough_addition_to_the_shifts_beside_the_defect_if_it_were_alone,_with_no_background_or_free_carriers,_as_a_point_charge_in_the_film's_calculated_static_permittivity_eV": -0.19, "mean_seconds_for_one_hole_on_16_vCPUs,_with_the_last_two_starting_from_r²SCAN's_orbitals": {"the start in PBEsol": 288, "r²SCAN": 534, "LAK": 575, "HSE06": 3172}, "run_times": ["r²SCAN ground state, with core levels and field gradients, in VASP, 2 runs (171 atoms): 476 to 623 s each on 16 vCPUs (Intel Xeon).", "single points with a core hole in r²SCAN, then LAK, then HSE06, in VASP, 4 runs (171 atoms): 3,591 to 5,571 s each on 16 vCPUs (AMD EPYC, Intel Xeon).", "LAK ground state, with core levels and field gradients, in VASP (171 atoms): 962 s on 16 vCPUs (AMD EPYC).", "HSE06 ground state, with core levels and field gradients, in VASP (171 atoms): 3,880 s on 16 vCPUs (AMD EPYC)."]}